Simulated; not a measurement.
{"material": "amorphous La₀.₈Al₀.₂O₀.₉₁N₀.₃₉ on monolayer WS₂", "family": "amorphous insulators on monolayer channels", "design": {"channel": "WS2", "host": "La", "guest": "Al", "share": 0.2, "nitrogen": 0.3}, "what": "one cell of amorphous La₀.₈Al₀.₂O₀.₉₁N₀.₃₉", "formula": "Al8La32N16O36", "method": "Quenched from the melt with the learned potential PET-MAD, which also gave the vibrations, and relaxed with its cell in r²SCAN (our DFT code). The gap with vibrations is from one snapshot, so its difference from the gap at rest is noisy. A gap is at Γ. It passes over one filled level for every 20 anions, and up to as many empty ones that are spread over fewer than ten atoms. The optical permittivity is from r²SCAN in VASP.", "check_against_measurements": {"summary": "This method failed its check, against 20 barriers for holes by photoemission on MoS₂ and WS₂ of one or more layers. A change of insulator was 1.31 eV off (root mean square), where 0.5 was allowed and predicting no change gives 1.28. The values were 1.0 eV off, and the worst, one each of TiO₂ and ZnO, 2.5 eV. Three changes of channel on silica were 0.95 eV off, against 0.57. Six conduction edges by internal photoemission were from 0.4 eV too low to 1.4 eV too high. These figures are from before hydrogen was tethered to the anions in the melt. The channel's gap, which the barrier for electrons subtracts, is unchecked, as are the density, the permittivity and the bonds.", "properties": {}}, "caveats": ["By our own rule, a cell is partly crystallised if its cations' strongest Bragg peak is over half a perfect crystal's. Glassy ones have 0.15 to 0.4 of it, and some lie between.", "The hybrid's gaps of these glasses can miss those of real films by about 2 eV either way. Silica's is 9.9 eV against a measured 8.9 (Afanas'ev and Stesmans, 2000)."], "quench_ps": 13.8, "partly_crystallised": false, "density_g_cm3": 5.626, "optical_permittivity_zz": 4.78, "gap_ev": {"r2scan": 2.181, "hse06": 2.956, "dielectric_dependent_pbe0": 3.4, "dielectric_dependent_pbe0_with_vibrations": 3.19}, "cations": {"Al": {"anions_around": 4.0, "median_bond_angstrom": 1.814}, "La": {"anions_around": 5.969, "median_bond_angstrom": 2.491}}, "largest_force_left_ev_angstrom": 0.058, "structure_from_learned_potential": {"lattice_angstrom": [[11.742, 0.0, 0.0], [0.0, 11.742, 0.0], [0.0, 0.0, 11.742]], "sites_fractional": [["N", 0.2408, 0.3495, 0.7031], ["Al", 0.9447, 0.4033, 0.787], ["O", 0.5009, 0.0599, 0.6365], ["O", 0.6032, 0.2074, 0.1119], ["O", 0.9483, 0.4417, 0.3036], ["O", 0.0814, 0.4934, 0.5375], ["O", 0.1142, 0.8858, 0.9731], ["La", 0.1082, 0.6899, 0.9333], ["La", 0.5495, 0.6474, 0.7171], ["La", 0.2593, 0.4658, 0.1916], ["N", 0.7911, 0.9176, 0.1995], ["N", 0.6655, 0.8524, 0.9088], ["La", 0.8155, 0.3617, 0.4607], ["Al", 0.8287, 0.4989, 0.2276], ["La", 0.4959, 0.2411, 0.9396], ["N", 0.689, 0.0015, 0.4909], ["O", 0.3113, 0.1828, 0.8941], ["La", 0.2041, 0.0386, 0.3868], ["O", 0.0331, 0.048, 0.2689], ["La", 0.7388, 0.0515, 0.6772], ["La", 0.3204, 0.1452, 0.6874], ["O", 0.4753, 0.6339, 0.8941], ["O", 0.8612, 0.8714, 0.7248], ["N", 0.7571, 0.404, 0.128], ["O", 0.1937, 0.2598, 0.3706], ["La", 0.5537, 0.4461, 0.1598], ["N", 0.3222, 0.6534, 0.0892], ["O", 0.7243, 0.5332, 0.3364], ["La", 0.2642, 0.8564, 0.6354], ["O", 0.7384, 0.5865, 0.7824], ["La", 0.905, 0.6684, 0.6944], ["La", 0.4361, 0.5287, 0.4428], ["La", 0.7849, 0.5789, 0.9809], ["N", 0.8835, 0.0045, 0.9221], ["O", 0.0117, 0.5312, 0.8221], ["N", 0.4087, 0.3905, 0.2892], ["La", 0.69, 0.3842, 0.7301], ["O", 0.4957, 0.3414, 0.7608], ["Al", 0.3667, 0.558, 0.9665], ["O", 0.9502, 0.2187, 0.4407], ["O", 0.2416, 0.5481, 0.8805], ["Al", 0.7282, 0.2588, 0.1868], ["O", 0.6284, 0.6354, 0.1083], ["N", 0.4093, 0.3235, 0.5227], ["La", 0.7057, 0.7492, 0.2572], ["O", 0.3224, 0.8795, 0.4429], ["La", 0.7082, 0.0203, 0.0344], ["O", 0.903, 0.7382, 0.9173], ["O", 0.8555, 0.6466, 0.4991], ["O", 0.5154, 0.8415, 0.2438], ["O", 0.6076, 0.7021, 0.4573], ["La", 0.2667, 0.0157, 0.9994], ["La", 0.4792, 0.038, 0.2129], ["N", 0.2513, 0.5907, 0.3491], ["O", 0.3943, 0.1354, 0.3701], ["O", 0.6414, 0.121, 0.8472], ["N", 0.3998, 0.4132, 0.0218], ["La", 0.5098, 0.9555, 0.8139], ["La", 0.985, 0.8954, 0.1475], ["N", 0.466, 0.9945, 0.0169], ["N", 0.1744, 0.0402, 0.6007], ["La", 0.5666, 0.1932, 0.485], ["La", 0.9129, 0.2154, 0.965], ["La", 0.199, 0.5606, 0.6784], ["N", 0.3933, 0.549, 0.6358], ["Al", 0.3448, 0.282, 0.386], ["La", 0.0267, 0.2501, 0.2509], ["O", 0.7234, 0.2335, 0.6081], ["Al", 0.3905, 0.3921, 0.6619], ["N", 0.7072, 0.234, 0.3406], ["La", 0.8245, 0.061, 0.3522], ["Al", 0.7154, 0.6, 0.4735], ["La", 0.083, 0.2979, 0.5782], ["O", 0.8283, 0.3795, 0.8799], ["La", 0.2876, 0.7696, 0.2608], ["O", 0.0254, 0.2764, 0.8026], ["O", 0.6583, 0.4929, 0.5611], ["O", 0.8934, 0.4006, 0.6483], ["O", 0.8672, 0.6326, 0.1693], ["O", 0.2878, 0.9834, 0.1994], ["La", 0.0438, 0.6095, 0.3802], ["O", 0.0804, 0.2779, 0.0602], ["O", 0.8451, 0.1682, 0.1478], ["O", 0.0871, 0.7808, 0.2728], ["La", 0.5276, 0.8855, 0.4847], ["La", 0.2003, 0.3472, 0.9019], ["Al", 0.8186, 0.8598, 0.8745], ["O", 0.3033, 0.9603, 0.8019], ["La", 0.5029, 0.7712, 0.0373], ["O", 0.4698, 0.8176, 0.664], ["N", 0.1054, 0.7573, 0.7383], ["La", 0.0447, 0.9483, 0.788]]}, "structure_after_r2scan": {"lattice_angstrom": [[12.262, -0.115, -0.41], [-0.115, 10.876, 0.037], [-0.41, 0.037, 12.101]], "sites_fractional": [["N", 0.2399, 0.3412, 0.7054], ["Al", 0.9493, 0.3661, 0.7849], ["O", 0.5385, 0.068, 0.6174], ["O", 0.6102, 0.2475, 0.1129], ["O", 0.9455, 0.451, 0.3012], ["O", 0.0742, 0.484, 0.5103], ["O", 0.1134, 0.9306, 0.915], ["La", 0.1159, 0.71, 0.9169], ["La", 0.5477, 0.6238, 0.7307], ["La", 0.2712, 0.3885, 0.1768], ["N", 0.7676, 0.9411, 0.1987], ["N", 0.6777, 0.848, 0.8991], ["La", 0.8471, 0.3732, 0.4793], ["Al", 0.83, 0.5366, 0.2555], ["La", 0.4924, 0.2759, 0.9449], ["N", 0.6922, 0.9473, 0.4488], ["O", 0.3241, 0.1872, 0.8944], ["La", 0.1934, 0.9919, 0.3652], ["O", 0.0117, 0.0407, 0.273], ["La", 0.7276, 0.9915, 0.6283], ["La", 0.344, 0.1394, 0.6838], ["O", 0.4776, 0.6468, 0.8978], ["O", 0.8694, 0.8855, 0.7441], ["N", 0.747, 0.4557, 0.1484], ["O", 0.2032, 0.2253, 0.3565], ["La", 0.5557, 0.4608, 0.2003], ["N", 0.3138, 0.7437, 0.0305], ["O", 0.7625, 0.5678, 0.3824], ["La", 0.2971, 0.8106, 0.6448], ["O", 0.7184, 0.5439, 0.8227], ["La", 0.8611, 0.6432, 0.7301], ["La", 0.3864, 0.5322, 0.4397], ["La", 0.754, 0.6093, 0.0081], ["N", 0.8812, 0.989, 0.9815], ["O", 0.029, 0.4967, 0.8258], ["N", 0.4224, 0.3344, 0.2984], ["La", 0.696, 0.3292, 0.744], ["O", 0.491, 0.3834, 0.7555], ["Al", 0.3612, 0.5931, 0.9674], ["O", 0.9631, 0.2211, 0.4405], ["O", 0.2442, 0.5538, 0.8798], ["Al", 0.7395, 0.2932, 0.1862], ["O", 0.6165, 0.6614, 0.1415], ["N", 0.3777, 0.3152, 0.5325], ["La", 0.6874, 0.7828, 0.296], ["O", 0.3097, 0.8226, 0.4453], ["La", 0.7088, 0.0558, 0.0372], ["O", 0.8987, 0.7248, 0.9246], ["O", 0.7182, 0.6713, 0.6024], ["O", 0.5, 0.8667, 0.2574], ["O", 0.5514, 0.6478, 0.4177], ["La", 0.2896, 0.9912, 0.9821], ["La", 0.478, 0.0767, 0.2111], ["N", 0.2424, 0.5584, 0.29], ["O", 0.4047, 0.0906, 0.4012], ["O", 0.626, 0.1651, 0.8519], ["N", 0.403, 0.4497, 0.0505], ["La", 0.5365, 0.9679, 0.8068], ["La", 0.9471, 0.8796, 0.1522], ["N", 0.4903, 0.0172, 0.0198], ["N", 0.1898, 0.0481, 0.5878], ["La", 0.58, 0.2359, 0.4785], ["La", 0.9617, 0.1759, 0.9709], ["La", 0.1558, 0.5475, 0.6764], ["N", 0.3542, 0.5763, 0.628], ["Al", 0.3467, 0.2418, 0.3983], ["La", 0.0214, 0.2552, 0.2514], ["O", 0.7512, 0.1986, 0.5916], ["Al", 0.3716, 0.409, 0.6622], ["N", 0.7151, 0.2578, 0.3346], ["La", 0.819, 0.0743, 0.3514], ["Al", 0.6671, 0.5825, 0.4891], ["La", 0.1304, 0.2599, 0.5429], ["O", 0.8488, 0.3131, 0.8719], ["La", 0.3057, 0.767, 0.223], ["O", 0.0346, 0.2345, 0.7903], ["O", 0.64, 0.4344, 0.5421], ["O", 0.8739, 0.4261, 0.6687], ["O", 0.8746, 0.6823, 0.2098], ["O", 0.2956, 0.9973, 0.1873], ["La", 0.0763, 0.6119, 0.3499], ["O", 0.1109, 0.2759, 0.0796], ["O", 0.8498, 0.2067, 0.1407], ["O", 0.1202, 0.8044, 0.2649], ["La", 0.4956, 0.898, 0.4691], ["La", 0.1972, 0.3432, 0.8885], ["Al", 0.8292, 0.8694, 0.8869], ["O", 0.3431, 0.9474, 0.7901], ["La", 0.5221, 0.7996, 0.0345], ["O", 0.4954, 0.8171, 0.6579], ["N", 0.1144, 0.7595, 0.7252], ["La", 0.0592, 0.9654, 0.7343]]}, "run_times": ["r²SCAN and HSE06 on the channel in our DFT code, 2 runs (3 to 12 atoms): 22 to 28 s each on 16 vCPUs (AMD EPYC, Intel Xeon).", "melt, quench and vibrations of the glass with PET-MAD, 6 runs (92 atoms): 1,746 to 2,002 s each on 4 vCPUs (AMD EPYC).", "r²SCAN relaxation of the glass in our DFT code, 6 runs (92 atoms): 247 to 709 s each on 16 vCPUs (AMD EPYC, Intel Xeon).", "levels of the glass in our DFT code, once with HSE06 and twice with dielectric-dependent PBE0, 6 runs (92 atoms): 242 to 425 s each on 16 vCPUs (AMD EPYC).", "melt and quench of the film with PET-MAD, 16 runs (115 atoms): 1,530 to 2,993 s each on 4 vCPUs (AMD EPYC).", "relaxation of the sheet on the film with PET-MAD and D3, 16 runs (151 atoms): 333 to 704 s each on 4 vCPUs (AMD EPYC).", "r²SCAN+rVV10 relaxation of the stack in our DFT code, 16 runs (151 atoms): 85 to 222 s each on 16 vCPUs (AMD EPYC)."]}